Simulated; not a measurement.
{"formula": "Rb2CoF5", "space_group": "Pmmm", "property": "band gap", "method": {"name": "HSE06, without phonons or spin–orbit coupling", "program": "dft", "known_error": "In our tests on 44 magnetic insulators of 3d metals, HSE06 missed the measured gap, mostly an edge of absorption, by 0.7 eV on average, and was usually too wide."}, "notes": ["Whether the gap is direct is judged in the zone of the magnetic cell, which is twice as large as the crystal's primitive cell and folds its bands.", "Excitations within a partly filled d shell can absorb light far below this gap.", "The remaining notes are on the crystal's structure and ground state.", "r²SCAN+U can choose the wrong magnetic order, or give one to a crystal that really has none.", "With a U, an order of the d orbitals can distort a crystal far more than it really does."], "structure": {"cell": {"a": 3.946, "b": 6.106, "c": 6.199}, "sites": [["Rb", "1a", 0, 0, 0], ["Rb", "1g", 0, 0.5, 0.5], ["Co", "1d", 0.5, 0, 0.5], ["F", "1c", 0, 0, 0.5], ["F", "4v", 0.5, 0.2156, 0.2813]], "relaxed_in": "r²SCAN+U (U = 2.3 eV on Co)", "starting_structure": "a calculated one from the Alexandria database"}, "values": {"band_gap_eV": 4.1, "gap_type": "direct", "least_direct_gap_eV": 4.1, "sizes_of_the_largest_moments_within_atomic_spheres_μB": {"Co": 3.18, "F": 0.12}}, "ground_state": {"method": "r²SCAN+U", "program": "dft", "energy_above_hull_meV_per_atom": 0, "band_gap_eV": 2.43, "magnetic_order": "antiferromagnetic"}, "notes_on_the_results": {"notes": ["The remaining notes are on the crystal's structure and ground state.", "The crystal's structure is within 0.1 Å of space group P4/mmm.", "The crystal's relaxation began in space group P4/mmm with 8 atoms in the primitive cell, and didn't keep that symmetry."]}, "run_times": {"this_property": ["HSE06 single point with band energies (16 atoms, 3×3×3 k-mesh, bands at 6 k-points, spin-polarised): 36 s on 16 vCPUs (Intel Xeon)."]}}